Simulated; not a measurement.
{"formula": "La4SnSbS2", "space_group": "P2/m", "property": "electric field gradients and quadrupole couplings", "method": {"name": "r²SCAN+rVV10", "program": "dft", "known_error": "In our tests on 74 crystals, 83 quadrupole couplings of various elements lay typically 10% from the measured ones, and within 25% four times in five, though small ones can be far off."}, "notes": ["The gradients are for atoms at rest. Vzz is the tensor's principal value of largest size. A coupling is the size of eQVzz/h, for the isotope's tabulated quadrupole moment Q (Stone, IAEA, INDC(NDS)-0833, 2021). A site's number counts its element's sites in the structure's order.", "Spin–orbit coupling is left out, which can move the gradients at and beside Sn and Sb. In our tests it moved some heavy elements' by next to nothing, and Bi's in Bi₂Se₃ by over half."], "caution": "Some of these results are doubtful; see the notes after them.", "structure": {"cell": {"a": 7.671, "b": 4.427, "c": 7.548, "beta": 109.74}, "sites": [["La", "2m", 0.2426, 0, 0.7333], ["La", "2n", 0.2541, 0.5, 0.2661], ["Sn", "1a", 0, 0, 0], ["Sb", "1e", 0.5, 0.5, 0], ["S", "1f", 0, 0.5, 0.5], ["S", "1g", 0.5, 0, 0.5]], "relaxed_in": "r²SCAN+rVV10", "starting_structure": "a guess, made by putting other elements into a known structure and scaling its cell"}, "values": {"sites": {"La1": {"Vzz_1e21_V_per_m2": 2.55, "asymmetry": 0.75, "isotope": "139La", "quadrupole_coupling_size_MHz": 12.7, "highest_NQR_line_MHz": 2.56}, "La2": {"Vzz_1e21_V_per_m2": 2.91, "asymmetry": 0.44, "isotope": "139La", "quadrupole_coupling_size_MHz": 14.5, "highest_NQR_line_MHz": 3.04}, "Sn": {"Vzz_1e21_V_per_m2": null}, "Sb": {"Vzz_1e21_V_per_m2": 2.65, "asymmetry": 0.43, "Vzz_axis": "at 52° to its shortest bond (to La)", "isotope": "121Sb", "quadrupole_coupling_size_MHz": 34.8, "highest_NQR_line_MHz": 10.1}, "S1": {"Vzz_1e21_V_per_m2": -1.64, "asymmetry": 0.07, "isotope": "33S", "quadrupole_coupling_size_MHz": 2.75, "highest_NQR_line_MHz": 1.38}, "S2": {"Vzz_1e21_V_per_m2": -1.66, "asymmetry": 0.01, "isotope": "33S", "quadrupole_coupling_size_MHz": 2.78, "highest_NQR_line_MHz": 1.39}}}, "ground_state": {"method": "r²SCAN+rVV10", "program": "dft", "energy_above_hull_meV_per_atom": 57, "magnetic_order": "none"}, "notes_on_the_results": {"notes": ["In 10²¹ V/m², Vzz comes out as −0.18 (asymmetry 0.99) at Sn. That isn't given as a value, since it changes much with the k-points.", "By Löwdin's projections, Sb's p orbital along the axis of Vzz holds 1.29 electrons, and the two across it 1.28 each on average. These counts move charge from anions to cations, so they compare only between sites with like neighbours, and to about 0.03 electron. In our tests an imbalance of under 0.2 electron followed the gradient poorly.", "At La1, La2, S1 and S2, a coarser mesh of k-points may change the gradient by up to a quarter, or by 0.04 × 10²¹ V/m² where it is small.", "Where the asymmetry is near 1, Vzz's sign and axis say little."]}, "run_times": {"this_property": ["r²SCAN+rVV10 single point with electric field gradients, 2 runs (8 atoms): 11 s (840 k-points) and 38 s (1,764 k-points) on 16 vCPUs.", "r²SCAN+rVV10 single point (8 atoms, 384 k-points): 17 s on 16 vCPUs (Intel Xeon).", "Together these used 18 vCPU-minutes."]}}